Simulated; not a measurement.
{"formula": "V2CoIr", "space_group": "P4/mmm", "property": "magnetic moments under pressure", "method": {"name": "r²SCAN, from cells of slightly less and more volume with the shape and atoms relaxed, at 0 K", "program": "dft", "known_error": "In our tests of r²SCAN on three strongly magnetic metals, the net moment's fall with pressure was within 12% of the measured one in two of them, but three times too small in YFe₂, and in 29 crystals whose d ln m/d ln V was 1 or more, another meta-GGA found no magnetic order in half, and typically differed by a factor of two in the rest."}, "notes": ["The values leave out spin–orbit coupling.", "The remaining notes are on the crystal's structure and ground state.", "r²SCAN puts the magnetic metals Cr, Fe and Co too low in energy beside many of their compounds, so one that has been made can seem unstable, most of all where that element is among its competing phases.", "r²SCAN can give a metal moments that are too large, or that the real one lacks, and can choose the wrong order."], "caution": "Some of these results are doubtful; see the notes after them.", "values": {"log_moment_slope_with_log_volume": null, "hydrostatic_bulk_modulus_GPa": 236}, "structure": {"cell": {"a": 3.775, "c": 3.563}, "sites": [["V", "2e", 0, 0.5, 0.5], ["Co", "1a", 0, 0, 0], ["Ir", "1c", 0.5, 0.5, 0]], "relaxed_in": "r²SCAN", "starting_structure": "a calculated one from the Alexandria database"}, "ground_state": {"method": "r²SCAN", "program": "dft", "energy_above_hull_meV_per_atom": 119, "magnetic_order": "antiferromagnetic"}, "notes_on_the_results": {"notes": ["With 2% less and more volume (steps of 0.02 in ln V), and the shape and atoms relaxed, in the same magnetic order, the pressure changes by +5.03 and −4.42 GPa, which is a bulk modulus of 236 GPa. Each 1% of volume changes a by 0.44% and c by 0.12%.", "The integral of the spin density's size, which is 0.35 μB per atom, changes by −8.55% when squeezed and by +19.76% when stretched. Those make no single slope, as where the spin state changes. The squeezed side alone gives a d ln m/d ln V of 4.27 and the stretched side 9.88, and neither counts as a result."]}, "run_times": {"this_property": ["r²SCAN relaxation in a fixed cell, 7 runs (8 atoms, 810 k-points, spin-polarised): from 8 s (1 step) to 26 s (3 steps) on 16 vCPUs, summing to 2.1 min."]}}